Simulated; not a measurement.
{"formula": "CaZnF4", "space_group": "I4_1/a", "property": "point defect", "of": {"defect": "Ca on Zn's site"}, "method": {"name": "r²SCAN supercell at one k-point, searched from several starting structures in PBEsol, relaxed in VASP, given its energies by single points in our DFT code, corrected for its size, and set against HSE06's band edges", "program": "VASP 6.6.1 for the supercells' structures, with our DFT code for their energies, our DFT code for the band edges and the permittivity, and pydefect 0.10.1 for the correction", "known_error": "This sort of defect wasn't checked systematically, but donors' levels deeper than 0.1 eV were 0.4 eV from measured ones on average, and anion vacancies' 0.6 eV, and localised holes were up to 0.8 eV too deep; formation energies were 0.5 eV off for Schottky and Frenkel pairs, nearly all in halides, and a like calculation of neutral oxygen vacancies was 0.8 eV off. All those tests but the oxygen vacancies' had VASP's energies for the supercells, and not our DFT code's. The cells weren't relaxed again in our DFT code, which would usually change the energies only slightly. A capture's relaxation and emission peak are more sensitive to that."}, "notes": ["Charges from +2 to −2 were calculated, in a supercell of 60 atoms whose images lie 10.0 Å apart. There, at one mean-value k-point, away from Γ, VASP relaxed twelve defect structures with PBEsol, and then, with r²SCAN, the best at each charge that the defect held. A relaxation stops, often at its first step in the second functional, once it is predicted to gain under 4 meV more in the first or 8 meV in the second, and that gain is counted. One that runs out of steps may have up to 50 meV left. The size correction (after Kumagai and Oba) uses a static permittivity of 10.9 to 13.0 by axis.", "An electron that might trap itself beside it wasn't sought. Only the nearest neighbours are listed, so longer bonds may be left out. HSE06 often makes so wide a gap too narrow, by a few tenths of an eV or, in the widest, by over 2 eV, so levels may lie further from one edge or both than is given, and one just inside the true gap may be missed. The edges' error also passes into the formation energies of charged states, and of those with a shallow or localised carrier.", "The remaining notes are on the crystal's structure and ground state.", "The gap of a halide in r²SCAN is typically 25 to 35% too narrow, by our tests."], "caution": "Some of these results are doubtful; see the notes after them.", "values": {"host_band_gap_eV": 7.75, "stable_charges": [1, 0], "transition_levels": [{"charges": "+1/0", "above_valence_band_eV": 1.74, "below_conduction_band_eV": 6.02, "kind": "hole localised at the defect"}], "formation_energy_with_fermi_level_at_valence_band_top_eV": {"+1": -1.27, "0": 0.47}, "formation_energy_with_fermi_level_in_mid_gap_eV": 0.47, "growth_for_these_energies": {"favours_the_defect": "most", "chemical_potentials_from_elements_at_0_K_eV": {"Ca": -10.55, "Zn": -5.59}, "in_equilibrium_with": ["the phases into which the crystal would decompose, in its place", "solid CaF₂ from the Materials Project", "solid ZnF₂ from the Materials Project"]}, "unpaired_electrons": {"+1": 1, "0": 0}, "capture_of_a_carrier": {"charge_before": 1, "captures": "electron", "zero_phonon_line_eV": 6.02, "relaxation_energy_eV": 2.84, "mean_phonon_energy_meV": 53, "huang_rhys_factor": 53.3, "classical_barrier_to_nonradiative_capture_eV": 0.88, "emission_peak_if_radiative_eV": 3.17, "emission_width_at_300_K_eV": 1.04}}, "structure": {"origin_choice": 2, "cell": {"a": 5.256, "c": 10.988}, "sites": [["Ca", "4a", 0, 0.25, 0.125], ["Zn", "4b", 0, 0.25, 0.625], ["F", "16f", 0.1795, 0.0095, 0.2857]], "relaxed_in": "r²SCAN", "starting_structure": "a measured one from the Crystallography Open Database"}, "ground_state": {"method": "r²SCAN", "program": "our DFT code", "energy_above_hull_meV_per_atom": 13, "magnetic_order": "none"}, "notes_on_the_results": {"notes": ["Aligned by the mean electrostatic potential, HSE06's valence-band top lies 1.22 eV below r²SCAN's, and its conduction-band bottom 0.50 eV above r²SCAN's, whose gap is 6.03 eV with the supercell's settings. Unless it is said below, a deep level stays put while those edges move, so its depth changes by that edge's shift.", "The formation energies and levels are from single points in our DFT code with r²SCAN, at the same k-point, on the structures that VASP relaxed: the perfect cell's and the defect's at a charge of 0, and also as the trapped hole distorts it. The elements' energies are our DFT code's too, as the chemical potentials are. The structures, the spins, the orbitals that decide which states count and the relaxation that follows a capture are VASP's. So are r²SCAN's own gap and band edges above, and the energy by which the perfect crystal traps a carrier, which therefore compares only roughly with the energies here.", "At the level (+1/0) the hole is localised on a pair of F that were 2.60 Å apart. Its energy is taken from the orbital that it empties, in the distorted cell with that orbital filled, since r²SCAN would spread it out, and moves with the valence-band top from r²SCAN to HSE06.", "At a charge of 0, it has 8 F at 2.18 to 2.61 Å, where Zn had 8 F at 1.93 to 2.80 Å. At a charge of +1 the defect has the localised hole. It is shared by two F, which close from 2.60 to 1.96 Å and hold 56% and 40% of its orbital.", "These energies put the crystal 13 meV per atom above its competing phases of other formulas, which is within the functional's error, so it is taken as level with them, which narrows the chemical potentials' range or fixes them.", "At a charge of +1 the defect can capture an electron from the conduction-band bottom, which frees 6.02 eV. The atoms then move, by 6.1 amu^½ Å in mass-weighted distance, and give 2.84 eV to phonons, so the emission peaks at 3.17 eV. Of that relaxation, 0.75 eV is the correction for the cell's size, mostly for the ions' polarisation beyond it. The motion and its forces are only those within the cell. By the forces that set off that motion, the phonons' mean energy is 53 meV, and so the Huang–Rhys factor is 53. That makes the band 0.92 eV wide at half its height in the cold, and 1.04 eV at 300 K. The two states' parabolas cross 0.88 eV up, which is the classical barrier to capture without light. Any error in HSE06's gap passes into these energies. Stiff modes rule the phonons' mean energy, so the Huang–Rhys factor is a lower bound. The electron is taken from its band's edge, though by this method it first traps itself in this crystal, by 0.63 eV, which would lower the zero-phonon line by as much. In our tests in GaN, this method's emission peaks were 0.15 to 0.9 eV too low.", "By this method a hole also traps itself in the perfect crystal, by 1.55 eV, so no more than the rest of its depth binds it to the defect.", "F₂ is taken as no richer than at 1000 K and 1 bar, and all else is at 0 K. With the Fermi level less than 1.27 eV above the valence-band top its energy is below zero, so it would form until it had pushed the Fermi level back.", "The remaining notes are on the crystal's structure and ground state.", "Learned potentials relaxed some other structures of this formula and put them higher, and DFT didn't calculate them, so one may still be lower."]}, "run_times": {"this_property": ["Our DFT code, r²SCAN single point, 4 runs: from 7 s (12 atoms, 75 k-points) to 46 s (60 atoms, 1 k-point) on 4 vCPUs, summing to 2.1 min.", "Our DFT code, HSE06 single point (12 atoms, 32 k-points): 13 s on 16 vCPUs (AMD EPYC).", "Our DFT code, r²SCAN single point with band energies, 2 runs (12 atoms, 128 k-points): 6 s (bands at 4 k-points) and 23 s (bands at 15 k-points) on 4 vCPUs.", "Our DFT code, r²SCAN DFPT Γ-point phonons, permittivity and Born charges with their ground state (12 atoms, 75 k-points, further k-points of its own for the field's response): 14 s on 16 vCPUs (AMD EPYC).", "pydefect, finite-size charge corrections, 15 runs: 2 to 4 s each on 4 vCPUs, summing to 35 s.", "Its runs, timed or not, include those on the perfect crystal, and any on an element, but not those behind its hull of competing phases."]}}